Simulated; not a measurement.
{"material": "amorphous SiO₂/largely crystalline HfO₂ with an oxide layer of 75% Ta and 25% Pr", "family": "dipole layers between amorphous silica and largely crystalline hafnia", "design": {"dopant": "Pr", "codopant": "Ta", "share": 75}, "added_cations_1e14_per_cm2": {"Pr": 1.81, "Ta": 5.44}, "method": "Learned potentials made this structure. NEP89 quenched the two films, and PET-MAD relaxed them, and then, with every mass set to 25 u, melted the middle of the stack at 5000 K, held it at 3200 K for 4.5 ps, cooled it to 1400 K in 9 ps and then to 100 K, and relaxed it. r²SCAN in our DFT code at 500 eV (PAW, Γ point, dipole correction) then relaxed it for up to 12 steps, towards 0.12 eV/Å. Atoms tagged 0 stayed where the potentials put them, and those tagged 2 moved as one body. The undoped stacks' and crystalline oxides' values were calculated beforehand in our DFT code, with the same PAW files. A threshold shift is the vacuum step of a blank, which is the same stack with a layer of HfO₂, less this stack's. The learned potential is poor for open 4f shells, so it melted La in place of Pr, and only the DFT relaxation tells the two apart. There Pr is trivalent, with its 4f electrons held in the core, so their levels are left out of the gap.", "check_against_measurements": "This method missed its check: for six elements, differences between mean shifts were 0.32 V off, where 0.25 was allowed and predicting no change gives 0.44. That supports a large change's direction, and not its size. The other quantities are unchecked. No measured shift was compared for Pr.", "limits": "There is no silicon channel, gate metal or fixed charge, and the layer was put at the interface by hand. The potentials have no explicit long-range electrostatics. PET-MAD's energies favour large dipoles more than r²SCAN's do, so it probably exaggerates differences between layers. The slab's free faces can set its gap. The melt's height is fixed by an assumed volume for each oxide, which the added thickness mostly repeats.", "note": "This is one small glass. Its step scatters from glass to glass by 0.6 to 1.2 V, depending on the layer, so only the mean of many is a prediction. A state's shares are as our DFT code divides it among the atoms, and another division would give other shares.", "caution": "Some of these results are doubtful; see the notes after them.", "zero_of_the_shifts": "The blank only adds HfO₂ to HfO₂, which should shift nothing, yet its vacuum step lies 0.26 ± 0.05 V from that of the stack with no layer, for an unknown cause. So the zero of these shifts is unsure by about that much, and those from the blank were mostly more negative than the measured ones. This layer's mean shift is negative from the blank and positive from the stack with no layer, so the calculation doesn't show which way it moves a threshold.", "threshold_shift_of_all_cells_V": {"mean": -0.26, "standard_error": 0.074, "cells": 127, "mean_from_the_stack_with_no_layer": 0.009}, "r2SCAN": {"vacuum_step_hafnia_less_silica_eV": -1.327, "slab_gap_eV": 4.219, "highest_filled_state_shares": {"Si": 0.01, "O": 0.95, "Hf": 0.02, "Pr": 0.01, "Ta": 0.02}, "lowest_empty_state_shares": {"Si": 0.0, "O": 0.38, "Hf": 0.31, "Pr": 0.01, "Ta": 0.31}, "threshold_shift_V": -0.213, "largest_force_left_eV_per_angstrom": 0.103, "dopants": {"Pr": {"effective_coordination_number": 5.27, "oxygen_bond_angstrom": 2.397, "share_of_its_oxygens_on_Si": 0.45, "share_of_its_oxygens_on_Hf": 0.09}, "Ta": {"effective_coordination_number": 4.88, "oxygen_bond_angstrom": 1.927, "share_of_its_oxygens_on_Si": 0.2, "share_of_its_oxygens_on_Hf": 0.52}}, "Si_O_Si_bridges": 42, "oxygens_on_one_Si": 12, "O_O_bonds": 0}, "structure_from_the_learned_potentials": {"cell_angstrom": [10.5, 10.5, 30.0], "elements": "Si O Si O O O O Si Si Si O Si Si O O O O O Si O O O Si Si O O Si O O Si Si O Si O O O O O Si O O Si O O O O O Si Si O O O O Si Si O O O O O O Si Si O O O O Si O Si O O O Hf Hf O Hf Hf O Hf Hf O O O O O O O O O Hf Hf Hf O O O O O O O Hf Hf Hf Hf O O O O Hf O O O Hf O O Hf O O O O O Hf O O O O O Hf O O O O Hf O Hf Hf Hf Hf O O O O O Hf Pr O O O Ta Ta O O O O Ta O O O Ta O O O O Pr O Ta O O O Ta", "tags": "11111001000011011001110101010110000100111000010100101100000111001011101122211121121121111122211112121112121211111212221211212212111211111211122111111111111111111111111111", "positions_angstrom": [[5.253, 7.784, 10.776], [6.55, 5.041, 14.578], [1.835, 4.534, 10.884], [3.258, 1.496, 12.57], [7.51, 0.36, 10.33], [4.228, 0.771, 6.213], [3.615, 0.023, 8.567], [9.963, 5.902, 10.145], [8.544, 1.323, 6.329], [1.654, 8.799, 6.833], [7.317, 7.693, 6.31], [6.32, 3.353, 6.365], [7.341, 7.05, 9.991], [7.303, 3.0, 10.201], [10.498, 6.438, 8.754], [4.309, 7.207, 9.596], [9.278, 4.479, 9.826], [3.289, 8.769, 6.664], [4.272, 9.977, 7.182], [7.38, 9.191, 12.637], [2.44, 10.294, 14.989], [8.69, 3.835, 12.322], [1.027, 1.058, 6.044], [5.89, 3.134, 9.413], [3.034, 5.487, 8.23], [4.823, 2.346, 10.394], [7.544, 6.204, 6.953], [8.82, 6.949, 10.631], [8.376, 9.32, 8.193], [4.773, 1.924, 11.98], [8.776, 3.295, 10.79], [3.107, 3.1, 7.339], [0.102, 6.146, 7.174], [7.594, 2.522, 5.78], [7.888, 10.376, 5.913], [8.31, 1.19, 12.716], [9.104, 5.886, 6.646], [1.35, 9.315, 8.375], [2.187, 2.531, 13.352], [9.942, 10.368, 9.809], [0.7, 5.686, 11.154], [2.081, 4.222, 7.874], [1.308, 1.248, 7.65], [0.946, 4.78, 6.867], [2.177, 1.953, 5.266], [1.859, 3.614, 12.195], [8.712, 1.345, 7.973], [7.286, 0.148, 11.973], [7.343, 9.203, 6.913], [6.665, 4.953, 6.372], [5.728, 0.657, 12.212], [1.139, 9.95, 5.786], [6.509, 8.468, 9.949], [4.04, 5.621, 9.467], [8.544, 0.18, 9.097], [5.803, 9.532, 7.305], [6.145, 2.661, 7.843], [0.892, 7.412, 6.525], [7.179, 6.339, 8.531], [5.219, 3.134, 12.969], [1.55, 3.833, 9.41], [0.255, 0.691, 10.914], [2.012, 0.276, 8.761], [4.918, 3.121, 5.528], [3.301, 5.193, 10.841], [10.025, 1.533, 5.684], [1.758, 0.854, 10.229], [9.478, 4.916, 16.168], [5.31, 4.64, 9.281], [3.613, 2.255, 6.039], [6.297, 6.496, 11.2], [9.976, 2.164, 10.916], [2.013, 9.685, 22.885], [9.019, 8.014, 24.015], [0.28, 5.577, 22.407], [0.174, 6.415, 20.531], [8.995, 2.693, 21.652], [0.193, 0.341, 19.789], [9.029, 4.588, 22.913], [3.793, 5.657, 18.433], [5.578, 7.935, 20.245], [7.27, 6.769, 24.143], [2.072, 5.261, 16.022], [7.228, 3.642, 21.373], [5.517, 1.622, 23.59], [4.606, 8.019, 15.04], [7.237, 1.135, 21.579], [7.162, 1.423, 17.795], [3.783, 3.644, 21.345], [5.467, 1.589, 19.705], [3.76, 0.286, 23.422], [7.261, 0.286, 23.434], [5.517, 8.022, 24.009], [1.858, 6.588, 18.774], [3.773, 1.085, 21.563], [5.843, 2.426, 15.78], [8.353, 2.031, 15.099], [3.772, 9.208, 24.725], [8.816, 7.059, 18.519], [9.02, 1.618, 23.606], [9.126, 8.203, 16.852], [2.201, 3.305, 16.764], [3.576, 0.458, 19.413], [3.78, 5.581, 22.406], [3.863, 6.335, 20.405], [2.019, 1.622, 23.588], [7.251, 6.429, 20.519], [2.008, 7.115, 22.209], [7.485, 5.367, 18.71], [1.931, 1.578, 19.914], [9.027, 1.596, 19.856], [5.939, 9.496, 18.641], [2.086, 2.614, 21.758], [5.53, 4.594, 22.902], [1.204, 1.438, 16.977], [0.259, 0.284, 23.432], [5.51, 7.114, 22.203], [3.769, 6.767, 24.146], [9.048, 9.688, 18.927], [0.265, 9.204, 24.734], [9.716, 4.124, 14.773], [7.324, 0.336, 19.623], [7.259, 9.207, 24.734], [2.354, 4.116, 18.664], [2.029, 4.592, 22.904], [0.27, 6.763, 24.152], [7.273, 9.032, 20.73], [7.285, 5.578, 22.405], [0.428, 3.761, 21.071], [4.29, 4.218, 16.718], [8.043, 4.7, 16.921], [5.518, 9.687, 22.873], [5.408, 2.704, 17.802], [0.241, 9.008, 20.76], [0.471, 4.898, 19.17], [8.984, 7.97, 20.327], [5.506, 2.636, 21.776], [2.016, 8.017, 24.014], [3.63, 1.889, 17.805], [5.633, 6.962, 18.464], [0.229, 1.213, 21.659], [9.022, 7.111, 22.207], [9.013, 9.681, 22.888], [1.979, 7.936, 20.23], [6.434, 7.437, 13.754], [1.906, 7.546, 14.107], [3.72, 7.129, 17.025], [1.752, 9.78, 18.94], [3.028, 6.616, 15.183], [5.289, 8.509, 16.911], [3.676, 9.764, 17.45], [5.666, 4.374, 18.891], [4.046, 5.488, 14.092], [5.812, 10.144, 15.852], [5.144, 3.954, 14.691], [2.897, 2.98, 14.741], [0.519, 8.921, 16.7], [0.535, 10.342, 12.215], [7.263, 0.797, 16.024], [3.792, 9.002, 20.317], [7.005, 7.851, 16.33], [8.55, 9.99, 16.061], [0.671, 2.016, 13.715], [2.503, 9.422, 12.906], [0.122, 4.278, 17.231], [9.352, 2.602, 13.641], [9.606, 6.524, 15.912], [9.009, 4.446, 19.512], [4.558, 8.355, 12.066], [1.896, 10.192, 16.716]]}, "structure_after_r2SCAN": {"cell_angstrom": [10.5, 10.5, 30.0], "elements": "Si O Si O O O O Si Si Si O Si Si O O O O O Si O O O Si Si O O Si O O Si Si O Si O O O O O Si O O Si O O O O O Si Si O O O O Si Si O O O O O O Si Si O O O O Si O Si O O O Hf Hf O Hf Hf O Hf Hf O O O O O O O O O Hf Hf Hf O O O O O O O Hf Hf Hf Hf O O O O Hf O O O Hf O O Hf O O O O O Hf O O O O O Hf O O O O Hf O Hf Hf Hf Hf O O O O O Hf Pr O O O Ta Ta O O O O Ta O O O Ta O O O O Pr O Ta O O O Ta", "tags": "11111001000011011001110101010110000100111000010100101100000111001011101122211121121121111122211112121112121211111212221211212212111211111211122111111111111111111111111111", "positions_angstrom": [[5.22, 7.879, 10.67], [6.424, 5.249, 14.42], [1.802, 4.569, 10.847], [3.235, 1.56, 12.56], [7.504, 0.396, 10.322], [4.228, 0.771, 6.213], [3.615, 0.023, 8.567], [9.907, 5.905, 10.12], [8.544, 1.323, 6.329], [1.654, 8.799, 6.833], [7.317, 7.693, 6.31], [6.32, 3.353, 6.365], [7.313, 7.089, 9.974], [7.246, 3.005, 10.195], [10.498, 6.438, 8.754], [4.294, 7.246, 9.511], [9.214, 4.502, 9.726], [3.289, 8.769, 6.664], [4.272, 9.977, 7.182], [7.336, 9.273, 12.602], [2.246, 10.641, 14.85], [8.652, 3.925, 12.212], [1.027, 1.058, 6.044], [5.847, 3.148, 9.396], [3.034, 5.487, 8.23], [4.754, 2.355, 10.341], [7.544, 6.204, 6.953], [8.785, 6.969, 10.613], [8.376, 9.32, 8.193], [4.73, 2.026, 11.946], [8.736, 3.325, 10.706], [3.107, 3.1, 7.339], [0.102, 6.146, 7.174], [7.594, 2.522, 5.78], [7.888, 10.376, 5.913], [8.31, 1.266, 12.715], [9.104, 5.886, 6.646], [1.35, 9.315, 8.375], [2.134, 2.591, 13.322], [9.938, 10.372, 9.821], [0.621, 5.658, 11.144], [2.081, 4.222, 7.874], [1.308, 1.248, 7.65], [0.946, 4.78, 6.867], [2.177, 1.953, 5.266], [1.831, 3.618, 12.122], [8.712, 1.345, 7.973], [7.275, 0.235, 11.968], [7.343, 9.203, 6.913], [6.665, 4.953, 6.372], [5.742, 0.815, 12.236], [1.139, 9.95, 5.786], [6.503, 8.517, 9.865], [4.028, 5.655, 9.46], [8.544, 0.18, 9.097], [5.803, 9.532, 7.305], [6.145, 2.661, 7.843], [0.892, 7.412, 6.525], [7.179, 6.339, 8.531], [5.098, 3.325, 12.839], [1.54, 3.837, 9.394], [0.238, 0.754, 10.891], [2.012, 0.276, 8.761], [4.918, 3.121, 5.528], [3.246, 5.284, 10.826], [10.025, 1.533, 5.684], [1.754, 0.871, 10.218], [9.332, 5.199, 15.971], [5.292, 4.665, 9.293], [3.613, 2.255, 6.039], [6.23, 6.592, 11.174], [9.944, 2.215, 10.837], [1.842, 10.108, 22.675], [8.848, 8.437, 23.805], [0.109, 6.0, 22.197], [-0.006, 6.833, 20.312], [8.817, 3.103, 21.434], [0.011, 0.759, 19.573], [8.857, 5.011, 22.702], [3.659, 5.971, 18.259], [5.406, 8.325, 20.02], [7.098, 7.192, 23.933], [1.859, 5.452, 15.719], [7.055, 4.063, 21.177], [5.346, 2.045, 23.379], [4.353, 8.362, 14.821], [7.066, 1.554, 21.374], [6.974, 1.734, 17.609], [3.612, 4.051, 21.147], [5.288, 1.977, 19.523], [3.589, 0.709, 23.212], [7.09, 0.709, 23.224], [5.345, 8.445, 23.798], [1.719, 6.941, 18.594], [3.602, 1.49, 21.356], [5.652, 2.697, 15.621], [8.138, 2.406, 14.982], [3.6, 9.631, 24.515], [8.631, 7.456, 18.278], [8.848, 2.041, 23.395], [8.927, 8.48, 16.553], [2.011, 3.58, 16.597], [3.402, 0.832, 19.264], [3.609, 6.004, 22.195], [3.73, 6.708, 20.205], [1.847, 2.045, 23.377], [7.075, 6.83, 20.292], [1.837, 7.538, 21.998], [7.33, 5.73, 18.502], [1.766, 1.969, 19.73], [8.848, 2.014, 19.652], [5.741, 9.852, 18.46], [1.916, 3.025, 21.555], [5.359, 5.017, 22.692], [0.978, 1.741, 16.868], [0.088, 0.707, 23.222], [5.339, 7.537, 21.993], [3.598, 7.19, 23.936], [8.863, 10.096, 18.772], [0.094, 9.627, 24.524], [9.647, 4.351, 14.63], [7.153, 0.702, 19.436], [7.088, 9.63, 24.524], [2.197, 4.456, 18.459], [1.858, 5.015, 22.694], [0.099, 7.186, 23.942], [7.096, 9.422, 20.553], [7.113, 6.001, 22.195], [0.279, 4.175, 20.861], [4.125, 4.518, 16.54], [7.9, 5.018, 16.74], [5.347, 10.11, 22.663], [5.233, 3.022, 17.622], [0.069, 9.421, 20.555], [0.323, 5.283, 18.978], [8.812, 8.377, 20.103], [5.342, 3.055, 21.572], [1.844, 8.44, 23.804], [3.467, 2.156, 17.61], [5.438, 7.334, 18.239], [0.047, 1.626, 21.447], [8.851, 7.534, 21.997], [8.842, 10.104, 22.678], [1.79, 8.335, 20.017], [6.216, 7.565, 13.656], [1.716, 7.775, 13.915], [3.544, 7.346, 16.784], [1.59, 10.168, 18.756], [2.835, 6.84, 14.979], [5.064, 8.819, 16.681], [3.469, 9.972, 17.237], [5.523, 4.72, 18.683], [3.947, 5.78, 13.9], [5.621, 10.445, 15.68], [4.981, 4.204, 14.535], [2.86, 3.164, 14.651], [0.339, 9.194, 16.542], [0.52, 10.502, 12.241], [7.077, 1.102, 15.842], [3.607, 9.379, 20.145], [6.8, 8.128, 16.074], [8.381, 10.314, 15.875], [0.613, 2.172, 13.754], [2.535, 9.615, 12.84], [-0.046, 4.615, 17.082], [9.296, 2.765, 13.577], [9.429, 6.802, 15.652], [8.847, 4.857, 19.348], [4.503, 8.517, 11.914], [1.69, 10.491, 16.563]]}, "notes_on_the_results": {"known_limit": "Where our DFT code holds a lanthanide's 4f shell in the core, it uses pslibrary's PAW files with an added f projector. That projector was set by agreement with VASP, so a repeat in VASP isn't wholly independent. "}, "run_times": ["melt and quench of 2 cells with the learned potential PET-MAD, 64 runs (170 atoms): 3,091 to 5,997 s each on 4 vCPUs (AMD EPYC, Intel Xeon).", "r²SCAN relaxation in our DFT code, 128 runs (170 atoms): 136 to 836 s each on 16 vCPUs (AMD EPYC, Intel Xeon).", "HSE06 single point in our DFT code, 4 runs (170 atoms): 491 to 578 s each on 16 vCPUs (AMD EPYC)."]}